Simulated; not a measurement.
{"formula": "AgBi3O6", "space_group": "P2/m", "property": "elastic stiffness", "method": {"name": "r²SCAN, from the stresses under strains of about 1% with the atoms relaxed, at 0 K", "program": "dft", "known_error": "In our tests of r²SCAN on semiconductors and insulators without moments, the bulk modulus was typically 6% from the measured one (167 crystals), and the shear modulus 4%, mostly too high (57)."}, "notes": ["The constants are the independent ones, in Voigt's notation, with x along a and y in the plane of a and b.", "The first three moduli are a polycrystal's, as Hill's means of Reuss's and Voigt's bounds, and they give the sound speeds and the Debye temperature. The hydrostatic bulk modulus is a single crystal's, in the limit of zero pressure. The minimum conductivity is Cahill's estimate of what vibrations alone would carry in the same solid fully disordered, at high temperature, and isn't the crystal's.", "An elastically stable crystal can still have unstable vibrations.", "The values leave out spin–orbit coupling.", "The remaining notes are on the crystal's structure and ground state.", "r²SCAN puts Cu's and Ag's filled d levels too high, so such a compound's gap is typically 0.8 to 1.5 eV too narrow, and can close."], "values": {"bulk_modulus_GPa": 86.0, "shear_modulus_GPa": 32.5, "young_modulus_GPa": 86.7, "poisson_ratio": 0.33, "elastically_stable": true, "elastic_constants_GPa": {"C11": 108, "C12": 71.8, "C13": 59.2, "C22": 235, "C23": 50.8, "C33": 146, "C44": 21.8, "C55": 32.1, "C66": 27.6, "C15": -8.5, "C25": -5.6, "C35": -33.3, "C46": -1.6}, "density_g_per_cm3": 9.01, "hydrostatic_bulk_modulus_GPa": 77.2, "bulk_modulus_bounds_GPa": [77.2, 94.8], "shear_modulus_bounds_GPa": [28.3, 36.8], "universal_anisotropy_index": 1.7, "bulk_over_shear_modulus": 2.64, "young_moduli_along_x_y_z_GPa": [71.8, 186, 86.8], "linear_compressibilities_along_x_y_z_per_TPa": [5.71, 1.44, 5.81], "longitudinal_sound_speed_km_per_s": 3.79, "transverse_sound_speed_km_per_s": 1.9, "mean_sound_speed_km_per_s": 2.13, "debye_temperature_K": 256, "minimum_lattice_thermal_conductivity_W_per_m_K": 0.68}, "structure": {"cell": {"a": 3.955, "b": 5.677, "c": 6.953, "beta": 101.26}, "sites": [["Ag", "1a", 0, 0, 0], ["Bi", "1c", 0, 0, 0.5], ["Bi", "2n", 0.3827, 0.5, 0.2371], ["O", "2l", 0.5, 0.2672, 0.5], ["O", "4o", 0.0799, 0.243, 0.8051]], "relaxed_in": "r²SCAN", "starting_structure": "a calculated one, made by putting other elements into a structure from the Materials Project or the Crystallography Open Database and relaxing it with the learned potential PET-OMat"}, "ground_state": {"method": "r²SCAN", "program": "dft", "energy_above_hull_meV_per_atom": 49, "magnetic_order": "none"}, "notes_on_the_results": {"notes": ["The remaining notes are on the crystal's structure and ground state.", "The crystal's relaxation began in space group P-1 with 10 atoms in the primitive cell, and ended within 0.03 Å of the higher symmetry of space group P2/m.", "Another structure of this formula, one from Alexandria in space group P2_1/c, lies 11 meV per atom below the crystal."]}, "run_times": {"this_property": ["r²SCAN relaxation in a fixed cell for the elastic constants, 3 runs (10 atoms, 352 k-points): from 3 s (1 step) to 4 s (5 steps) on one H100 GPU, summing to 10 s.", "r²SCAN relaxation in a fixed cell for the elastic constants, 5 runs (10 atoms, 352 k-points): from 13 s (5 steps) to 43 s (4 steps) on 16 vCPUs, summing to 2.4 min.", "r²SCAN relaxation in a fixed cell for the elastic constants (10 atoms, 352 k-points, 5 steps): 33 s on 4 vCPUs (AMD EPYC 9R05).", "r²SCAN single point for the elastic constants (10 atoms, 352 k-points): 29 s on 4 vCPUs (Intel Xeon Platinum 8488C).", "Together these used 43 vCPU-minutes and 10 s of an H100."]}}